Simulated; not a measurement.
{"property": "binding energies and charge levels of a defect pair", "host": "α-quartz SiO₂", "formula": "SiO2", "space_group": "P3_221", "defect": "Ga on a site of Si next to Mg on a site of Si", "symbol": "Ga_Si–Mg_Si", "method": "The defects' values and the gaps are calculated by DFT, and not measured. The main ones are the hybrid HSE06's, with PBE0's and r²SCAN's beside them where those were obtained. The program is the DFT code, a plane-wave PAW code, at 420 eV, with one mean-value k-point in each supercell. In every functional the cell is held at r²SCAN's lattice, and the host's sites and the distances between them are r²SCAN's. At each charge r²SCAN relaxed many starts in the small cell (sites, bonds made or broken, spins and random moves), and the best of those in the main cell. HSE06 then relaxed the best few at the charges that might be stable, with further starts where a carrier might settle on one atom. PBE0, whose gap is wider, relaxed HSE06's lowest states again. Charged cells have Kumagai and Oba's correction (Phys. Rev. B 89, 195205), by our own code, with the static permittivity. Band edges are the perfect crystal's in the same functional, a hybrid's from a coarse mesh plus r²SCAN's change to a fine one, and they aren't shifted to the measured gap. As a check of the size, r²SCAN's lowest structures were relaxed again in the large cell. There is no spin–orbit coupling, dispersion term or vibrational energy. Each run's spin is collinear and fixed. Open shells with no net spin were tried only on dangling bonds in a covalent crystal, or where some moments had turned over by themselves. Holes on separate anions were mostly tried only with parallel spins, so their net spin is undecided.", "known_error": "Against 60 measured levels of pairs, most of them in Si and none a deep one in an oxide, this method's HSE06 missed by 0.09 eV on average and by at most 0.42, so close levels or spins may be in the wrong order, and 14 of the 60 came out metastable or at or beyond a band's edge. Against 18 measured binding energies HSE06 missed by 0.21 eV on average and by at most 0.74, nearly always binding too strongly. Other functionals' values weren't checked against measurements. Levels in wide-gap oxides and nitrides are probably less sure, since they move with the share of exact exchange. The large cell moved about 95% of r²SCAN's levels and bindings by 0.09 eV or less, though it tends to move a layered host's further. Searching 61 defects again, with three times the random moves, found a lower state in HSE06 for 5 of them, by 0.2 to 0.5 eV, and at 7 of 183 stable charges.", "definitions": "The two parts are nearest neighbours of their kinds of site, and an interstitial lies beside its partner or on an atom beside it. A binding energy is the separate parts' energy less the pair's, so it's positive where they attract. At a fixed charge the parts share it in the cheapest way that their counted states allow, which may leave a hole (h⁺) or an electron (e⁻) to the crystal. At a given Fermi level each has its own stable charge, and electrons come and go at that level. A neutral defect is the lowest of its neutral state and its charged ones with their carriers given to the crystal, at the band's edge or self-trapped. Each charge has the lowest sites, shape and spin that were found for it, so a level may join states on unlike sites. Levels are thermodynamic. Stable charges, structures and unlabelled values are HSE06's. A level at or just beyond an edge is of a localised state, and may lie inside the real gap, above all where HSE06's is too narrow. Another functional's values are for the same charges, from its own valence band, and may lie outside its own gap. They're left out where no such state was obtained in it, or its lowest isn't counted. A state isn't counted if a carrier has over 30% of its weight spread on the far half of the atoms, so shallow, hydrogen-like levels are missing, and such a donor or acceptor shows as charged across the gap. Nor is one in which the host breaks down at an extreme charge, by joining its anions with more holes than the parts bring or by further atoms leaving their sites, though most that have a milder charge's shape do count, as do most pairs with v_O at +2. Such states weren't searched in full. A state's energy is its cell's less the perfect cell's, with its electrons exchanged at the valence band's top and no reservoir for its atoms. Its nearest atoms are in Å from its middle. An atom's moment is the spin in its share of the cell, which can be a neighbour's dangling bond's. A small v is a vacancy.", "notes_with_values_in_HSE06_unless_they_name_another_method": ["Some of these results are doubtful; see the notes after them."], "band_gap_eV": {"HSE06": 7.78, "PBE0": 8.55, "r2SCAN": 6.6}, "binding_energies": {"at_fixed_charge": [{"reaction": "Ga_Si(0) + Mg_Si(0) → Ga_Si–Mg_Si(0)", "binding_eV": {"HSE06": 2.37, "PBE0": 2.38, "r2SCAN": 1.68, "r2SCAN_in_the_large_cell": 1.74}}, {"reaction": "Ga_Si(-1) + Mg_Si(0) → Ga_Si–Mg_Si(-1)", "binding_eV": {"HSE06": 1.13, "PBE0": 1.13, "r2SCAN": 0.75, "r2SCAN_in_the_large_cell": 0.82}}, {"reaction": "Ga_Si(-1) + Mg_Si(-1) → Ga_Si–Mg_Si(-2)", "binding_eV": {"HSE06": -0.19, "PBE0": -0.18, "r2SCAN": -0.5, "r2SCAN_in_the_large_cell": -0.46}}, {"reaction": "Ga_Si(-1) + Mg_Si(-2) → Ga_Si–Mg_Si(-3)", "binding_eV": {"HSE06": -2.12, "PBE0": -2.12, "r2SCAN": -2.11, "r2SCAN_in_the_large_cell": -2.07}}], "by_fermi_level_in_HSE06": [{"fermi_level": "the valence band's top", "reaction": "Ga_Si(+1) + Mg_Si(+1) + 2 e⁻ → Ga_Si–Mg_Si(0)", "doubt": "Undecided, since in HSE06 it would move by +0.3 eV with the rearranged states that aren't counted.", "binding_eV": {"HSE06": 1.06}}, {"fermi_level": "mid-gap", "reaction": "Ga_Si(-1) + Mg_Si(-2) → Ga_Si–Mg_Si(-2) + e⁻", "binding_eV": {"HSE06": -1.06}}, {"fermi_level": "the conduction band's bottom", "reaction": "Ga_Si(-1) + Mg_Si(-2) → Ga_Si–Mg_Si(-3)", "binding_eV": {"HSE06": -2.12}}], "between_neutral_defects_in_HSE06": {"binding_eV": {"HSE06": 2.37}, "with_their_carriers_in_the_crystal": []}}, "stable_charges_in_HSE06": [0, -1, -2, -3], "charge_transition_levels": [{"transition": "(0/-1)", "above_valence_band_eV": {"HSE06": 2.62, "PBE0": 3.02, "r2SCAN": 1.73, "r2SCAN_in_the_large_cell": 1.72}, "below_conduction_band_in_HSE06_eV": 5.16}, {"transition": "(-1/-2)", "above_valence_band_eV": {"HSE06": 3.46, "PBE0": 3.85, "r2SCAN": 2.44, "r2SCAN_in_the_large_cell": 2.47}, "below_conduction_band_in_HSE06_eV": 4.32}, {"transition": "(-2/-3)", "above_valence_band_eV": {"HSE06": 4.96, "PBE0": 5.36, "r2SCAN": 4.06, "r2SCAN_in_the_large_cell": 4.05}, "below_conduction_band_in_HSE06_eV": 2.83}], "parts_alone": {"Ga_Si": {"stable_charges_in_HSE06": [1, 0, -1], "charge_transition_levels": [{"transition": "(+1/0)", "above_valence_band_eV": {"HSE06": 0.15, "PBE0": 0.53, "r2SCAN": -0.18, "r2SCAN_in_the_large_cell": -0.16}, "below_conduction_band_in_HSE06_eV": 7.63}, {"transition": "(0/-1)", "above_valence_band_eV": {"HSE06": 1.38, "PBE0": 1.77, "r2SCAN": 0.79, "r2SCAN_in_the_large_cell": 0.81}, "below_conduction_band_in_HSE06_eV": 6.4}]}, "Mg_Si": {"stable_charges_in_HSE06": [1, 0, -1, -2], "charge_transition_levels": [{"transition": "(+1/0)", "above_valence_band_eV": {"HSE06": 1.17, "r2SCAN": 0.16, "r2SCAN_in_the_large_cell": 0.15}, "below_conduction_band_in_HSE06_eV": 6.62}, {"transition": "(0/-1)", "above_valence_band_eV": {"HSE06": 2.14, "PBE0": 2.54, "r2SCAN": 1.19, "r2SCAN_in_the_large_cell": 1.19}, "below_conduction_band_in_HSE06_eV": 5.65}, {"transition": "(-1/-2)", "above_valence_band_eV": {"HSE06": 3.03, "PBE0": 3.41, "r2SCAN": 2.46, "r2SCAN_in_the_large_cell": 2.44}, "below_conduction_band_in_HSE06_eV": 4.76}]}}, "states": [{"method": "HSE06", "charge": 0, "stable_for_fermi_levels_eV": [0.0, 2.62], "net_spin_μB": 1, "structure": "One O lies between the sites, with 1 O at 1.32 Å and 1 Mg at 2.13 Å. One Mg lies between the sites, with 4 O at 1.83 to 2.28 Å. One Ga lies between the sites, with 4 O at 1.75 to 2.21 Å. A 4-fold site of Si is empty, 2.51 Å from the O, 2.77 Å from the Mg and 1.18 Å from the Ga. A 4-fold site of Si is empty, 1.32 Å from the O, 1.25 Å from the Mg and 4.19 Å from the Ga. A 2-fold site of O is empty, 1.28 Å from the O, 1.50 Å from the Mg and 2.79 Å from the Ga. Its largest moments, in μB, are 0.65 on O and 0.32 on O.", "energy_eV": {"HSE06": -4422.931}, "of_which_Kumagai_Oba_correction_eV": 0, "nearest_atoms": ["O -0.25 -0.48 -1.25", "Mg -1.27 0.98 -0.07", "Ga 1.83 -0.66 1.64", "O -1.17 -1.09 -1.96", "O 1.16 0.94 2.13", "O 2.80 -0.65 0.18", "O 0.54 -1.85 1.55", "O -1.76 1.89 -1.58", "O -2.35 -0.34 0.62", "O 3.41 -1.03 3.14"], "next_state_found": {"method": "HSE06", "higher_by_eV": {"HSE06": 0.35}, "net_spin_μB": 1, "structure": "One O lies between the sites, with 1 O at 1.31 Å and 1 Mg at 2.17 Å. One Mg lies between the sites, with 5 O at 1.83 to 2.37 Å. One Ga lies 0.65 Å from a 4-fold site of Si, with 3 O at 1.72 to 1.80 Å. A 4-fold site of Si is empty, 1.43 Å from the O, 1.28 Å from the Mg and 3.71 Å from the Ga. A 2-fold site of O is empty, 1.04 Å from the O, 1.63 Å from the Mg and 2.24 Å from the Ga. The two empty sites are 1.62 Å apart. Its largest moments, in μB, are 0.62 on O and 0.35 on O."}}, {"method": "HSE06", "charge": -1, "stable_for_fermi_levels_eV": [2.62, 3.46], "net_spin_μB": 0, "structure": "One Mg lies 0.63 Å from a 4-fold site of Si, with 4 O at 1.80 to 2.02 Å. One Ga lies 0.38 Å from a 4-fold site of Si, with 4 O at 1.76 to 1.97 Å. Those two atoms are 3.13 Å apart. Of the host's other atoms, these have drawn together: O–O from 2.65 to 1.48 Å.", "energy_eV": {"HSE06": -4420.308}, "of_which_Kumagai_Oba_correction_eV": 0.297, "nearest_atoms": ["Mg -1.32 0.55 -0.65", "Ga 1.32 -0.55 0.65", "O 0.51 -1.97 1.30", "O 3.01 -0.73 0.15", "O -1.78 1.90 -1.75", "O 1.18 0.90 1.73", "O -2.23 -0.42 0.61", "O 0.45 -0.22 -1.09", "O -0.62 -1.03 -1.69"], "next_state_found": {"method": "HSE06", "higher_by_eV": {"HSE06": 0.3}, "net_spin_μB": 0, "structure": "One O lies between the sites, with 1 O at 1.46 Å, 1 Ga at 1.91 Å and 1 Mg at 1.97 Å. One Mg lies 0.88 Å from a 4-fold site of Si, with 4 O at 1.80 to 2.01 Å. One Ga lies on a 4-fold site of Si, with 4 O at 1.78 to 1.91 Å. A 2-fold site of O is empty, 1.02 Å from the O, 2.49 Å from the Mg and 1.64 Å from the Ga."}}, {"method": "HSE06", "charge": -2, "stable_for_fermi_levels_eV": [3.46, 4.96], "net_spin_μB": 1, "structure": "One Mg lies 0.37 Å from a 4-fold site of Si, with 4 O at 1.85 to 2.00 Å. One Ga lies on a 4-fold site of Si, with 4 O at 1.79 to 1.85 Å. Those two atoms are 3.38 Å apart. Its largest moments, in μB, are 0.94 on O.", "energy_eV": {"HSE06": -4416.844}, "of_which_Kumagai_Oba_correction_eV": 1.319, "nearest_atoms": ["Mg -0.41 1.32 0.96", "Ga 0.41 -1.32 -0.96", "O 1.47 -1.84 0.39", "O -0.61 -2.71 -1.49", "O 1.42 -0.69 -2.32", "O -0.77 0.02 -0.51", "O -1.09 2.87 0.20", "O 1.39 1.37 1.41", "O -1.46 0.42 2.23"], "next_state_found": {"method": "HSE06", "higher_by_eV": {"HSE06": 0.03}, "net_spin_μB": 1, "structure": "One Mg lies on a 4-fold site of Si, with 4 O at 1.86 to 1.99 Å. One Ga lies on a 4-fold site of Si, with 4 O at 1.78 to 1.86 Å. Those two atoms are 3.33 Å apart. Its largest moments, in μB, are 0.95 on O."}}, {"method": "HSE06", "charge": -3, "stable_for_fermi_levels_eV": [4.96, 7.78], "net_spin_μB": 0, "structure": "One Si lies between the sites, with 4 O at 1.61 to 1.65 Å. One Ga lies on a 4-fold site of Si, with 4 O at 1.80 to 1.85 Å. One Mg lies on a 4-fold site of Si, with 4 O at 1.86 to 2.02 Å. A 4-fold site of Si is empty, 1.27 Å from the Si, 4.22 Å from the Ga and 4.41 Å from the Mg.", "energy_eV": {"HSE06": -4411.888}, "of_which_Kumagai_Oba_correction_eV": 2.853, "nearest_atoms": ["Si 0.54 -0.60 0.68", "Ga -2.14 0.66 -0.18", "Mg 0.40 1.17 -2.05", "O 0.09 0.06 2.08", "O 2.12 -1.69 2.79", "O 2.06 -0.42 0.18", "O 0.13 -2.16 0.66", "O -0.36 0.24 -0.43", "O -3.14 1.14 -1.59", "O -2.82 -0.90 0.41", "O -2.24 1.96 1.06", "O -0.56 2.70 -2.50", "O 0.19 -0.14 -3.37", "O 2.16 1.62 -1.56"], "next_state_found": {"method": "HSE06", "higher_by_eV": {"HSE06": 0.24}, "net_spin_μB": 0, "structure": "One Mg lies on a 4-fold site of Si, with 4 O at 1.88 to 1.91 Å. One Ga lies on a 4-fold site of Si, with 4 O at 1.74 to 1.86 Å. Those two atoms are 3.05 Å apart."}}], "search": {"charges_tried": [-5, -4, -3, -2, -1, 0, 1], "r2SCAN_relaxations_in_the_small_cell": 427, "r2SCAN_relaxations_in_the_main_cell": 49, "HSE06_relaxations": 29}, "host_crystal": {"lattice": "relaxed in r²SCAN", "primitive_cell_Å": ["4.9208 0.0000 0.0000", "-2.4604 4.2615 0.0000", "0.0000 0.0000 5.4165"], "atoms_Å": ["Si 2.3079 0.0000 3.6110", "Si -1.1539 1.9987 1.8055", "Si 1.3064 2.2628 0.0000", "O -1.0889 3.1153 2.9720", "O 0.3069 1.7608 1.1665", "O 0.7820 3.6469 4.7775", "O 3.2424 0.6146 2.4444", "O 1.3715 1.1462 4.2499", "O 2.7673 2.5007 0.6389"], "static_permittivity_in_r2SCAN_xx_yy_zz": [4.4, 4.4, 4.6], "supercells": {"small": {"atoms": 72, "nearest_image_Å": 10.1}, "main": {"atoms": 144, "nearest_image_Å": 13, "matrix": [[-2, 1, 0], [-2, -3, 0], [2, 1, 2]], "k_point": [0.23, -0.23, -0.25]}, "large": {"atoms": 288, "nearest_image_Å": 16.9}}}, "notes_on_the_results": {"notes_with_values_in_HSE06_unless_they_name_another_method": ["Ga_Si–Mg_Si(-3) has a charge correction of 2.9 eV, so its energy is less sure.", "Ga_Si–Mg_Si(-3) fits a point charge poorly, so its correction may be off by 0.2 eV, by a rough estimate.", "Ga_Si–Mg_Si(+1) has a state in which atoms of the host have joined or left their sites to take the further holes, which isn't counted. It would lie under the less positive charges for a Fermi level below 1.87 eV.", "Mg_Si(+1) has more of the host's atoms off their sites than at -2, so its further carriers may be held by the rearranged host as much as by the defect.", "Mg_Si(+1) wasn't searched in full, and its shape wasn't carried to further charges or to pairs, so a pair's binding against it may be too weak.", "Mg_Si(0) has more of the host's atoms off their sites than at -2, so its further carriers may be held by the rearranged host as much as by the defect.", "Mg_Si(+2) has a state in which atoms of the host have joined or left their sites to take the further holes, which isn't counted. It would lie under the less positive charges for a Fermi level below 1.37 eV."]}, "run_times": ["search of many r²SCAN relaxations, four at a time, in the small cell, 10 runs (72 atoms): 641 to 2,468 s each on 16 vCPUs (AMD EPYC).", "r²SCAN relaxation, in the main cell, 50 runs: 29 to 327 s each on 8 vCPUs (AMD EPYC, Intel Xeon).", "HSE06 band edges, in the primitive cell (9 atoms): 14 s on 32 vCPUs (AMD EPYC).", "r²SCAN band edges, in the primitive cell, 2 runs (9 atoms): 5 to 16 s each on 32 vCPUs (AMD EPYC).", "HSE06 relaxation, in the main cell, 30 runs: 5 to 26 s each on one H100.", "r²SCAN relaxation, in the large cell: 27 s on 32 vCPUs (AMD EPYC).", "r²SCAN relaxation, in the large cell, 4 runs: 5 to 10 s each on one H100.", "PBE0 relaxation, in the main cell, 5 runs: 5 to 8 s each on one H100.", "PBE0 band edges, in the primitive cell (9 atoms): 12 s on 32 vCPUs (AMD EPYC)."]}